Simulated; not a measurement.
{"formula": "NaLi3Zn4F12", "space_group": "Im-3", "property": "Bader charges", "method": {"name": "r²SCAN, with Bader's analysis of the density", "program": "our DFT code", "known_error": "In our tests on over 100 crystals, our DFT code's and VASP's mean charges of an element differed by 0.01 e in the median, and by about 0.3 e at most, in perchlorates, where our DFT code's match a calculation with all the electrons."}, "notes": ["A Bader charge is not an oxidation state: in a salt it's usually smaller, and in an alloy it also counts how the atoms share the space.", "Our own script averages the atoms' charges, and gives any maximum of the density on a bond between two like atoms of a non-metal or metalloid to those atoms.", "The remaining notes are on the crystal's structure and ground state.", "The gap of a halide in r²SCAN is typically 25 to 35% too narrow, by our tests."], "structure": {"cell": {"a": 7.551}, "sites": [["Na", "2a", 0, 0, 0], ["Li", "6b", 0, 0.5, 0.5], ["Zn", "8c", 0.25, 0.25, 0.25], ["F", "24g", 0, 0.1756, 0.3095]], "relaxed_in": "r²SCAN", "starting_structure": "a calculated one from the Alexandria database"}, "values": {"mean_charges_e": {"Na": 0.92, "Li": 0.93, "Zn": 1.51, "F": -0.81}, "mean_basin_volumes_Å3": {"Na": 8.8, "Li": 3.4, "Zn": 8.3, "F": 13.6}}, "ground_state": {"method": "r²SCAN", "program": "our DFT code", "energy_above_hull_meV_per_atom": 34, "magnetic_order": "none"}, "run_times": {"this_property": ["Our DFT code, r²SCAN single point with Bader charges (20 atoms, 6×6×6 k-mesh): 16 s on 4 vCPUs (Intel Xeon)."]}}